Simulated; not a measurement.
{"formula": "Co5Ni3", "space_group": "I-4m2", "property": "relaxed structure and formation energy", "method": {"name": "r²SCAN", "program": "dft", "known_error": "On magnetic metals in our tests, it missed measured formation enthalpies by 0.08 eV per atom and volumes by 2% on average. Its competing phases and elements may have used one too. Put on one zero, their energies agreed within 0.13 meV per atom in nine of ten, but about one magnetic run in fifty ended in another state."}, "notes": ["A learned potential took the relaxation's first steps, and DFT finished it. No distortion of lower symmetry was looked for, except any that an order of spins or orbitals brings, so the crystal may be unstable against one.", "The hull is built from a list of measured and predicted phases of these elements, in the same method. Most of those were relaxed by a learned potential and then loosely by DFT, which in a few left the potential's cell as it was.", "In our tests the cohesive energies of 22 transition metals missed by 0.4 eV per atom on average, and a compound carries its elements' errors in proportion.", "The states at the Fermi level are averaged over about 0.1 eV.", "A label such as Co1 counts that element's sites, in the structure's order.", "The formation energy is relative to ferromagnetic fcc Co (lower in r²SCAN than its usual form) and ferromagnetic fcc Ni.", "r²SCAN puts the magnetic metals Cr, Fe and Co too low in energy beside many of their compounds, so one that has been made can seem unstable, most of all where that element is among its competing phases. In our tests, the formation energies of CoSb, Co₂P, Zr₂Co, HfCo₂, FeGe, FeSi and Cr₃Si lay about 0.1 to 0.2 eV per atom above measured ones, but those of Pt's alloys with Cr or Fe (CrPt₃, FePt, FePt₃ and Fe₃Pt) lay about as far below.", "r²SCAN can give a metal moments that are too large, or that the real one lacks, and can choose the wrong order."], "caution": "Some of these results are doubtful; see the notes after them.", "structure": {"cell": {"a": 3.531, "c": 13.666}, "sites": [["Co", "2a", 0, 0, 0], ["Co", "4e", 0, 0, 0.2506], ["Co", "4f", 0, 0.5, 0.1247], ["Ni", "2b", 0, 0, 0.5], ["Ni", "4f", 0, 0.5, 0.6232]], "relaxed_in": "r²SCAN", "before_relaxation": {"source": "a calculated one from the Alexandria database", "space_group": "I-4m2", "cell": {"a": 3.541, "c": 13.917}, "sites": [["Co", "2a", 0, 0, 0], ["Co", "4e", 0, 0, 0.2511], ["Co", "4f", 0, 0.5, 0.1243], ["Ni", "2b", 0, 0, 0.5], ["Ni", "4f", 0, 0.5, 0.625]]}}, "values": {"formation_energy_eV_per_atom": -0.006, "energy_above_hull_meV_per_atom": 16, "cohesive_energy_eV_per_atom": 4.71, "band_gap_eV": 0.0, "states_at_fermi_level_per_eV_per_atom": 0.73, "unenhanced_sommerfeld_coefficient_mJ_per_K2_per_mol_of_atoms": 1.72, "density_g_per_cm3": 9.18, "volume_Å3_per_atom": 10.65, "magnetic_order": "ferromagnetic", "kind_of_order_is_decided_in_this_method": true, "net_moment_μB_per_formula_unit": 11.29, "dimensions_of_bonding": 3, "is_polar": false, "nearest_neighbours_Å": {"Co–Ni": 2.44, "Ni–Ni": 2.44, "Co–Co": 2.45}, "neighbours": {"Co1": "8 Ni (4 at 2.44 and 4 at 2.50 Å) and 4 Co at 2.45 Å [cuboctahedron]", "Co2": "8 Co (2 at 2.45, 2 at 2.46 and 4 at 2.50 Å) and 4 Ni (2 at 2.47 and 2 at 2.48 Å) [cuboctahedron]", "Co3": "6 Co (4 at 2.45 and 2 at 2.46 Å) and 6 Ni (2 at 2.45 and 4 at 2.50 Å) [cuboctahedron]", "Ni1": "4 Ni at 2.44 Å and 8 Co (4 at 2.45 and 4 at 2.50 Å) [cuboctahedron]", "Ni2": "10 Co at 2.44 to 2.50 Å and 2 Ni at 2.44 Å [cuboctahedron]"}, "lowest_mixture_of_other_formulas": [{"formula": "CoNi", "space_group": "Pmma", "share_of_atoms": 0.5, "formation_energy_eV_per_atom": -0.024, "structure_is_from": "our own calculations"}, {"formula": "Co3Ni", "space_group": "P6_3/mmc", "share_of_atoms": 0.5, "formation_energy_eV_per_atom": -0.021, "structure_is_from": "the Materials Project"}], "energy_above_that_mixture_meV_per_atom": 16}, "notes_on_the_results": {"notes": ["Another structure of this formula, one from Alexandria in space group Cmmm, lies 4 meV per atom above the crystal, which counts as a tie, and has nearly the same volume."]}, "run_times": {"relaxation_and_ground_state": ["The learned potential PET-OMat, first guess at the structure, which DFT may not use (8 atoms): 8 s on 4 vCPUs (AMD EPYC).", "r²SCAN single point, 10 runs: from 11 s (8 atoms, 100 k-points, spin-polarised) to 72 s (8 atoms, 512 k-points, spin-polarised, light settings) on 4 vCPUs (AMD EPYC), summing to 5.8 min.", "r²SCAN single point, 18 runs (16 atoms, spin-polarised): from 25 s to 74 s (both of those: 256 k-points, light settings) on 16 vCPUs, summing to 10 min.", "r²SCAN relaxation, 5 runs (spin-polarised): from 18 s (8 atoms, 512 k-points, 6 steps) to 58 s (16 atoms, 216 k-points, 7 steps) on 16 vCPUs (AMD EPYC), summing to 3.5 min.", "r²SCAN single point, 17 runs (spin-polarised, light settings): from 71 s to 7.3 min (both of those: 8 atoms, 512 k-points) on 4 vCPUs (AMD EPYC), summing to 64 min.", "r²SCAN single point (8 atoms, 512 k-points, spin-polarised, light settings): 1.7 min on 16 vCPUs (AMD EPYC).", "r²SCAN single point, with its SCF unconverged (8 atoms, 512 k-points, spin-polarised, light settings): 8.0 min on 4 vCPUs (AMD EPYC).", "r²SCAN single point with band energies (8 atoms, 1,125 k-points, bands at 223 k-points, spin-polarised): 25 s on 16 vCPUs (AMD EPYC).", "Together these used 9.4 vCPU-hours."]}}